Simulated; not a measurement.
{"material": "amorphous SiO₂/largely crystalline HfO₂ with an oxide layer of 75% Ca and 25% Zr", "family": "dipole layers between amorphous silica and largely crystalline hafnia", "design": {"dopant": "Ca", "codopant": "Zr", "share": 25}, "added_cations_1e14_per_cm2": {"Ca": 5.44, "Zr": 1.81}, "method": "Learned potentials made this structure. NEP89 quenched the two films, and PET-MAD relaxed them, and then, with every mass set to 25 u, melted the middle of the stack at 5000 K, held it at 3200 K for 4.5 ps, cooled it to 1400 K in 9 ps and then to 100 K, and relaxed it. r²SCAN at 500 eV (PAW, Γ point, dipole correction) then relaxed it for up to 12 steps, towards 0.12 eV/Å. Atoms tagged 0 stayed where the potentials put them, and those tagged 2 moved as one body. The undoped stacks' and crystalline oxides' values were calculated beforehand in the DFT code, with the same PAW files. A threshold shift is the vacuum step of a blank, which is the same stack with a layer of HfO₂, less this stack's.", "check_against_measurements": "This method missed its check: for six elements, differences between mean shifts were 0.32 V off, where 0.25 was allowed and predicting no change gives 0.44. That supports a large change's direction, and not its size. The other quantities are unchecked. No measured shift was compared for Ca. No measured shift was compared for Zr.", "limits": "There is no silicon channel, gate metal or fixed charge, and the layer was put at the interface by hand. The potentials have no explicit long-range electrostatics. PET-MAD's energies favour large dipoles more than r²SCAN's do, so it probably exaggerates differences between layers. The slab's free faces can set its gap. The melt's height is fixed by an assumed volume for each oxide, which the added thickness mostly repeats.", "note": "This is one small glass. Its step scatters from glass to glass by 0.6 to 1.2 V, depending on the layer, so only the mean of many is a prediction. A state's shares are as the DFT code divides it among the atoms, and another division would give other shares.", "zero_of_the_shifts": "The blank only adds HfO₂ to HfO₂, which should shift nothing, yet its vacuum step lies 0.26 ± 0.05 V from that of the stack with no layer, for an unknown cause. So the zero of these shifts is unsure by about that much, and those from the blank were mostly more negative than the measured ones.", "threshold_shift_of_all_cells_V": {"mean": -0.646, "standard_error": 0.07, "cells": 127, "mean_from_the_stack_with_no_layer": -0.382}, "r2SCAN": {"vacuum_step_hafnia_less_silica_eV": -0.211, "slab_gap_eV": 4.391, "highest_filled_state_shares": {"O": 0.94, "Si": 0.03, "Hf": 0.01, "Ca": 0.01, "Zr": 0.0}, "lowest_empty_state_shares": {"O": 0.69, "Si": 0.26, "Hf": 0.0, "Ca": 0.04, "Zr": 0.0}, "threshold_shift_V": -0.805, "largest_force_left_eV_per_angstrom": 0.08, "dopants": {"Ca": {"effective_coordination_number": 4.77, "oxygen_bond_angstrom": 2.355, "share_of_its_oxygens_on_Si": 0.68, "share_of_its_oxygens_on_Hf": 0.32}, "Zr": {"effective_coordination_number": 4.53, "oxygen_bond_angstrom": 2.032, "share_of_its_oxygens_on_Si": 0.4, "share_of_its_oxygens_on_Hf": 0.5}}, "Si_O_Si_bridges": 42, "oxygens_on_one_Si": 12, "O_O_bonds": 0}, "structure_from_the_learned_potentials": {"cell_angstrom": [10.5, 10.5, 29.0], "elements": "O Si O O O Si Si Si Si O O Si O O O O Si O O O O O O Si O Si O O O O O Si O O O O Si O O Si O O Si O Si Si O O O Si Si Si Si O Si Si O Si O O O Si Si O O O O O O O O O O Hf O O O Hf Hf Hf O O O Hf O O O O Hf Hf Hf Hf O Hf Hf O O O O O Hf Hf O O O Hf Hf Hf O O O O O O O Hf O O O O O O O Hf O O Hf Hf Hf O O Hf O O O O Hf O O O O O O Hf O Ca O O O Zr Ca O O Ca O Ca Ca O O Ca Zr O", "tags": "100111011111110000011000110101110111101010111000010100011101000001110001222211122121211111112122112221212221222211121112211212122111221122112212111111111111111111", "positions_angstrom": [[6.037, 6.362, 14.566], [4.524, 10.298, 6.002], [1.972, 4.996, 6.548], [5.289, 8.878, 9.83], [0.125, 2.599, 11.05], [0.603, 3.511, 15.285], [3.104, 3.962, 7.118], [8.497, 4.841, 13.327], [8.466, 7.422, 11.959], [1.275, 8.419, 10.178], [7.833, 5.975, 12.399], [1.914, 9.718, 10.948], [2.682, 9.087, 12.188], [7.461, 3.386, 10.781], [4.598, 0.019, 7.64], [3.506, 0.895, 5.338], [0.924, 6.164, 7.013], [7.426, 4.479, 6.395], [9.435, 8.549, 8.712], [8.558, 5.341, 14.866], [5.479, 8.833, 13.735], [1.912, 10.171, 6.943], [0.801, 6.593, 8.582], [9.848, 1.529, 6.346], [9.685, 7.08, 10.847], [3.445, 3.669, 12.244], [3.828, 8.836, 5.778], [8.73, 1.39, 12.201], [4.62, 3.964, 6.451], [9.946, 4.675, 12.594], [4.656, 6.482, 9.631], [10.492, 7.643, 9.568], [3.237, 8.404, 8.296], [3.335, 2.115, 12.465], [5.087, 6.955, 11.944], [1.999, 8.123, 16.082], [5.144, 7.257, 13.56], [7.57, 10.186, 7.595], [6.102, 1.559, 12.303], [2.565, 8.672, 6.822], [3.101, 10.405, 9.965], [9.697, 3.078, 6.753], [7.408, 2.38, 12.154], [6.967, 6.07, 10.009], [5.906, 7.391, 10.511], [2.15, 1.126, 6.221], [9.974, 0.565, 7.659], [9.91, 5.659, 6.629], [6.497, 2.114, 6.982], [4.55, 4.901, 9.541], [7.138, 0.727, 6.411], [9.872, 1.131, 11.087], [8.919, 4.444, 7.101], [8.658, 4.427, 8.719], [4.135, 9.626, 8.924], [7.426, 4.578, 9.733], [7.235, 8.18, 11.19], [0.582, 3.553, 12.306], [6.092, 4.233, 8.597], [1.943, 4.365, 11.81], [2.488, 2.455, 7.117], [8.942, 10.105, 8.477], [6.124, 3.7, 7.054], [1.508, 7.546, 6.339], [8.492, 1.073, 5.566], [4.419, 4.149, 10.938], [8.979, 0.43, 9.886], [7.621, 3.488, 13.344], [3.309, 4.565, 8.583], [6.03, 0.002, 5.466], [0.724, 1.404, 5.489], [0.777, 2.84, 13.755], [3.708, 2.788, 21.844], [5.458, 3.905, 22.125], [0.212, 5.315, 21.643], [5.452, 5.276, 23.594], [3.46, 7.037, 18.411], [7.268, 0.297, 19.478], [7.161, 5.439, 19.441], [7.211, 1.322, 23.234], [7.209, 0.066, 21.652], [8.901, 4.127, 19.987], [1.957, 0.026, 23.606], [5.548, 2.807, 18.063], [7.206, 8.039, 21.835], [3.767, 0.244, 14.703], [0.226, 4.157, 18.071], [8.762, 6.633, 19.462], [1.934, 8.399, 18.07], [3.763, 0.364, 19.485], [0.019, 5.383, 19.568], [2.021, 2.93, 18.202], [3.697, 5.316, 21.643], [9.127, 2.747, 17.915], [8.962, 3.904, 22.128], [8.955, 5.279, 23.595], [5.53, 1.41, 19.676], [5.5, 4.07, 19.801], [8.964, 0.026, 23.604], [5.459, 0.027, 23.608], [5.456, 9.157, 22.135], [3.862, 5.441, 19.534], [3.705, 0.064, 21.651], [3.684, 9.562, 17.868], [0.211, 2.789, 21.845], [3.702, 6.567, 23.228], [1.959, 3.906, 22.131], [0.274, 0.373, 19.541], [0.21, 0.067, 21.647], [0.205, 8.041, 21.838], [5.462, 2.469, 23.654], [1.951, 7.719, 23.658], [8.989, 1.43, 19.579], [5.35, 9.411, 19.975], [7.253, 9.173, 18.23], [3.71, 1.32, 23.234], [6.488, 6.404, 17.601], [0.557, 7.014, 18.555], [3.584, 7.174, 14.086], [1.961, 2.469, 23.662], [5.456, 7.717, 23.656], [0.395, 1.659, 17.965], [7.512, 4.16, 17.815], [7.204, 6.57, 23.224], [0.892, 5.115, 15.153], [7.201, 5.315, 21.639], [5.383, 8.128, 18.333], [8.957, 9.157, 22.131], [0.211, 1.318, 23.235], [7.221, 1.606, 17.773], [5.546, 3.657, 16.107], [9.139, 8.241, 18.284], [7.213, 2.79, 21.841], [8.952, 7.719, 23.655], [9.046, 9.461, 20.035], [1.975, 4.435, 19.946], [1.954, 9.157, 22.132], [3.704, 8.04, 21.844], [2.08, 1.538, 19.779], [5.42, 8.478, 16.338], [1.955, 5.277, 23.605], [8.96, 2.47, 23.661], [0.194, 9.541, 17.99], [0.204, 6.571, 23.228], [1.99, 9.434, 19.951], [2.745, 6.846, 11.872], [3.646, 4.329, 17.907], [8.888, 7.846, 16.395], [3.815, 4.42, 13.616], [3.776, 8.995, 15.379], [10.351, 7.078, 14.989], [5.54, 6.652, 19.866], [1.976, 3.031, 16.095], [3.081, 5.408, 15.598], [3.806, 1.774, 17.848], [4.49, 0.134, 12.445], [3.848, 2.386, 14.842], [0.647, 0.148, 11.315], [8.981, 8.114, 13.311], [7.365, 8.744, 15.05], [6.849, 5.174, 16.02], [9.715, 2.98, 15.961]]}, "structure_after_r2SCAN": {"cell_angstrom": [10.5, 10.5, 29.0], "elements": "O Si O O O Si Si Si Si O O Si O O O O Si O O O O O O Si O Si O O O O O Si O O O O Si O O Si O O Si O Si Si O O O Si Si Si Si O Si Si O Si O O O Si Si O O O O O O O O O O Hf O O O Hf Hf Hf O O O Hf O O O O Hf Hf Hf Hf O Hf Hf O O O O O Hf Hf O O O Hf Hf Hf O O O O O O O Hf O O O O O O O Hf O O Hf Hf Hf O O Hf O O O O Hf O O O O O O Hf O Ca O O O Zr Ca O O Ca O Ca Ca O O Ca Zr O", "tags": "100111011111110000011000110101110111101010111000010100011101000001110001222211122121211111112122112221212221222211121112211212122111221122112212111111111111111111", "positions_angstrom": [[6.427, 6.626, 14.345], [4.524, 10.298, 6.002], [1.972, 4.996, 6.548], [5.352, 8.948, 9.777], [0.18, 2.622, 10.899], [1.062, 3.848, 14.969], [3.104, 3.962, 7.118], [8.85, 5.066, 13.173], [8.603, 7.565, 11.809], [1.269, 8.661, 9.967], [8.032, 6.106, 12.27], [1.95, 9.749, 10.949], [2.709, 9.021, 12.142], [7.474, 3.427, 10.836], [4.598, 0.019, 7.64], [3.506, 0.895, 5.338], [0.924, 6.164, 7.013], [7.426, 4.479, 6.395], [9.435, 8.549, 8.712], [9.034, 5.697, 14.648], [5.769, 9.064, 13.448], [1.912, 10.171, 6.943], [0.801, 6.593, 8.582], [9.848, 1.529, 6.346], [9.849, 7.139, 10.808], [3.603, 3.75, 11.988], [3.828, 8.836, 5.778], [8.798, 1.478, 12.183], [4.62, 3.964, 6.451], [10.191, 4.819, 12.301], [4.778, 6.568, 9.443], [10.571, 7.716, 9.512], [3.237, 8.404, 8.296], [3.563, 2.201, 12.175], [5.218, 7.045, 11.828], [2.33, 8.568, 15.825], [5.457, 7.485, 13.394], [7.57, 10.186, 7.595], [6.238, 1.852, 12.757], [2.565, 8.672, 6.822], [3.174, 10.444, 9.993], [9.697, 3.078, 6.753], [7.559, 2.56, 12.293], [7.036, 6.1, 9.949], [5.996, 7.447, 10.387], [2.15, 1.126, 6.221], [9.974, 0.565, 7.659], [9.91, 5.659, 6.629], [6.497, 2.114, 6.982], [4.62, 4.996, 9.408], [7.138, 0.727, 6.411], [9.937, 1.159, 11.067], [8.919, 4.444, 7.101], [8.658, 4.427, 8.719], [4.135, 9.626, 8.924], [7.446, 4.592, 9.751], [7.363, 8.253, 10.994], [0.767, 3.639, 12.043], [6.092, 4.233, 8.597], [2.124, 4.393, 11.473], [2.488, 2.455, 7.117], [8.942, 10.105, 8.477], [6.124, 3.7, 7.054], [1.508, 7.546, 6.339], [8.492, 1.073, 5.566], [4.648, 4.245, 10.796], [9.032, 0.418, 9.901], [7.992, 3.711, 13.367], [3.309, 4.565, 8.583], [6.03, 0.002, 5.466], [0.724, 1.404, 5.489], [1.068, 3.028, 13.509], [4.222, 3.22, 21.531], [5.972, 4.336, 21.812], [0.725, 5.747, 21.33], [5.965, 5.707, 23.281], [3.938, 7.445, 18.119], [7.76, 0.696, 19.172], [7.651, 5.857, 19.152], [7.725, 1.754, 22.922], [7.722, 0.497, 21.34], [9.422, 4.532, 19.658], [2.471, 0.457, 23.294], [6.045, 3.196, 17.798], [7.719, 8.471, 21.522], [4.053, 0.5, 14.399], [0.749, 4.592, 17.747], [9.254, 7.031, 19.129], [2.395, 8.81, 17.799], [4.254, 0.764, 19.168], [0.526, 5.794, 19.257], [2.514, 3.319, 17.907], [4.21, 5.747, 21.33], [9.621, 3.173, 17.666], [9.475, 4.335, 21.815], [9.468, 5.71, 23.282], [6.024, 1.823, 19.385], [5.99, 4.488, 19.508], [9.477, 0.458, 23.292], [5.972, 0.458, 23.295], [5.969, 9.588, 21.822], [4.357, 5.856, 19.234], [4.219, 0.496, 21.338], [4.152, 9.954, 17.533], [0.724, 3.22, 21.533], [4.215, 6.998, 22.916], [2.472, 4.338, 21.818], [0.762, 0.788, 19.243], [0.724, 0.498, 21.334], [0.718, 8.472, 21.526], [5.976, 2.9, 23.341], [2.464, 8.151, 23.345], [9.477, 1.842, 19.296], [5.846, 9.832, 19.654], [7.738, 9.578, 17.923], [4.223, 1.751, 22.922], [6.954, 6.784, 17.316], [1.033, 7.431, 18.26], [3.97, 7.367, 14.082], [2.475, 2.9, 23.349], [5.97, 8.148, 23.344], [0.878, 2.083, 17.681], [7.962, 4.531, 17.551], [7.717, 7.001, 22.911], [1.374, 5.444, 14.676], [7.715, 5.746, 21.326], [5.872, 8.526, 18.035], [9.47, 9.588, 21.818], [0.724, 1.749, 22.922], [7.717, 2.003, 17.485], [5.977, 4.023, 15.829], [9.627, 8.654, 17.981], [7.726, 3.221, 21.528], [9.465, 8.15, 23.342], [9.537, 9.876, 19.725], [2.478, 4.842, 19.641], [2.468, 9.588, 21.819], [4.218, 8.471, 21.531], [2.582, 1.95, 19.475], [5.885, 8.844, 16.049], [2.469, 5.708, 23.292], [9.473, 2.901, 23.348], [0.672, 9.967, 17.7], [0.718, 7.002, 22.915], [2.495, 9.856, 19.649], [2.874, 6.69, 12.218], [4.132, 4.722, 17.621], [9.336, 8.256, 16.104], [3.966, 4.607, 13.303], [4.149, 9.307, 15.189], [10.776, 7.445, 14.736], [6.037, 7.071, 19.574], [2.451, 3.414, 15.781], [3.58, 5.515, 15.434], [4.303, 2.162, 17.547], [4.685, 0.262, 12.198], [4.566, 2.596, 14.47], [0.718, 0.214, 11.4], [9.157, 8.355, 13.084], [7.744, 9.126, 14.775], [7.321, 5.52, 15.781], [10.181, 3.401, 15.707]]}, "run_times": ["melt and quench of 2 cells with the learned potential PET-MAD, 64 runs (162 atoms): 1,955 to 5,903 s each on 4 vCPUs (AMD EPYC, Intel Xeon).", "r²SCAN relaxation, 127 runs (162 atoms): 81 to 926 s each on 16 vCPUs (AMD EPYC, Intel Xeon).", "HSE06 single point, 4 runs (162 atoms): 489 to 983 s each on 16 vCPUs (AMD EPYC, Intel Xeon)."]}